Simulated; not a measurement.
{"conductor": "NiSi (MnP type)", "space_group": "Pnma (62)", "shape": "a free-standing (001) film with both faces ending in Si that, as cut, lies 0.59 Å above the next layer, of Ni", "atoms_in_the_bare_cut's_repeat": "Ni4Si4", "nominal_thickness_nm_at_r²SCAN's_lattice": 0.56, "series": ["The (001) films of NiSi (MnP type) with both faces ending in Si that, as cut, lies 0.59 Å above the next layer, of Ni"], "about": "The ballistic conductance counts the channels that are open along the current, with the atoms at rest. It's the most that this perfect periodic structure could pass, with ideal contacts, and isn't a resistivity: a real line conducts far less once it's longer than a mean free path, and roughness can scatter its surface's states most.", "method": "Plane-wave PAW DFT in VASP, in r²SCAN, PBEsol and RPBE, at 450 eV, with the datasets Si and Ni, about 15 Å of vacuum and no dipole correction. The structure is r²SCAN's, and in PBEsol and RPBE it's scaled evenly to that method's own bulk volume, without being relaxed again. The self-consistent run, which gives the work function, has a Gaussian smearing of 0.06 eV, and k-points that span 60 Å or more. In its fixed potential we took the bands and their slopes at 974 k-points in r²SCAN, on a mesh that is 3 times as fine near the Fermi level. Our own script then continued each level linearly across its cell of that mesh, found the chemical potential at 300 K, and averaged the number of open channels over the electrons' energies. The bulk's values are calculated likewise, along the same direction. The nominal thickness is that of a layer that holds the conductor's atoms at the bulk's mean volume for an atom. The excess energy is at 0 K, over as much of the bulk crystal as its atoms make. 1 fΩ m² is 10⁻¹⁵ Ω m², and one quantum is 77.5 µS.", "structure_found_by": "It's a flat cut through the crystal. It keeps r²SCAN's bulk lattice along its plane, in the shortest repeat. PBEsol relaxed all its atoms, both as cut and from a shaken start with no symmetry. The shaken one ended no lower, to within 5 meV, so r²SCAN then relaxed the other. Longer repeats and other packings weren't searched, so it needn't be the lowest form, and a real film might reconstruct or break up. r²SCAN's relaxation has 0.1 eV of smearing, and k-points that span 40 Å or more. With those it also tried a start with parallel moments and one with mixed signs. No moment of 0.1 μB stayed that lowers the cell by 3 meV, so the final runs start with no spin. r²SCAN was also searched again with its final run's settings, from parallel and mixed moments, and the lowest settled state is taken if it's over 3 meV lower, in that method alone and with no further relaxation.", "tests": "Our sums gave free electrons' exact conductance within 1% in one, two and three dimensions, but they can miscount at a node or a small gap, usually upwards, unless the mesh there is very fine. Several metals' bulk conductances are within about 1% of those that a second code, our DFT code, gave by another method, and CoSi's and CuAl2's within 3%. A finer mesh moved most tested bulks' by at most about 1%. In seven films, of Cu, Ru, Mo, NiAl, MoP, CoSi and NbAs, a cutoff of 600 eV, 5 Å more vacuum, denser k-points or a finer mesh for the bands moved r²SCAN's conductance by at most 1.1%, its excess energy by 0.4% and its work function by 0.03 eV (0.7%). ", "lab_check": "The conductance hasn't been checked against measurements. The work functions missed our check, on 24 clean faces of ten elements, in films of 1.5 nm or more, against Derry, Kern and Worth's recommended values (as arXiv:1902.07811 quotes them). On average r²SCAN's were 0.28 eV (5.9%) off, PBEsol's 0.20 eV (4.2%) and RPBE's 0.41 eV (8.7%), mostly too low, where our mark was 5%. Their changes between faces were 38 to 43% off, against a mark of 35%, though about 89% had the right sign.", "results": {"r²SCAN": {"ballistic_conductance_along": {"[010]": {"in_quanta_of_2e2_over_h_per_nm_of_width": 6.58, "per_area_of_the_cross_section_per_fOhm_m2": 0.915, "the_bulk's_per_fOhm_m2": 0.566, "over_the_bulk's": 1.62, "quanta_with_the_chemical_potential_shifted_by_eV": {"-0.2": 4.72, "-0.1": 6.23, "+0.1": 6.59, "+0.2": 6.07}, "conductivity_over_the_bulk's_if_all_states_had_one_lifetime": 1.33}, "[100]": {"in_quanta_of_2e2_over_h_per_nm_of_width": 4.81, "per_area_of_the_cross_section_per_fOhm_m2": 0.669, "the_bulk's_per_fOhm_m2": 0.647, "over_the_bulk's": 1.03, "quanta_with_the_chemical_potential_shifted_by_eV": {"-0.2": 3.83, "-0.1": 4.3, "+0.1": 5.58, "+0.2": 5.93}, "conductivity_over_the_bulk's_if_all_states_had_one_lifetime": 0.58}}, "the_bulk's_density_of_states": 0.248, "work_function_eV": 4.33, "excess_energy_eV_per_atom": 0.539, "excess_energy_per_nominal_surface_J_m2": 2.02}, "PBEsol": {"lengths_scaled_by": 0.9976, "ballistic_conductance_along": {"[010]": {"in_quanta_of_2e2_over_h_per_nm_of_width": 6.75, "per_area_of_the_cross_section_per_fOhm_m2": 0.941, "the_bulk's_per_fOhm_m2": 0.577, "over_the_bulk's": 1.63, "quanta_with_the_chemical_potential_shifted_by_eV": {"-0.2": 4.9, "-0.1": 6.55, "+0.1": 6.62, "+0.2": 6.27}, "conductivity_over_the_bulk's_if_all_states_had_one_lifetime": 1.38}, "[100]": {"in_quanta_of_2e2_over_h_per_nm_of_width": 4.75, "per_area_of_the_cross_section_per_fOhm_m2": 0.663, "the_bulk's_per_fOhm_m2": 0.654, "over_the_bulk's": 1.01, "quanta_with_the_chemical_potential_shifted_by_eV": {"-0.2": 3.91, "-0.1": 4.25, "+0.1": 5.51, "+0.2": 5.91}, "conductivity_over_the_bulk's_if_all_states_had_one_lifetime": 0.558}}, "the_bulk's_density_of_states": 0.258, "work_function_eV": 4.34, "excess_energy_eV_per_atom": 0.565, "excess_energy_per_nominal_surface_J_m2": 2.13}, "RPBE": {"lengths_scaled_by": 1.0158, "ballistic_conductance_along": {"[010]": {"in_quanta_of_2e2_over_h_per_nm_of_width": 6.65, "per_area_of_the_cross_section_per_fOhm_m2": 0.911, "the_bulk's_per_fOhm_m2": 0.563, "over_the_bulk's": 1.62, "quanta_with_the_chemical_potential_shifted_by_eV": {"-0.2": 4.93, "-0.1": 6.65, "+0.1": 6.42, "+0.2": 5.99}, "conductivity_over_the_bulk's_if_all_states_had_one_lifetime": 1.41}, "[100]": {"in_quanta_of_2e2_over_h_per_nm_of_width": 4.5, "per_area_of_the_cross_section_per_fOhm_m2": 0.616, "the_bulk's_per_fOhm_m2": 0.637, "over_the_bulk's": 0.966, "quanta_with_the_chemical_potential_shifted_by_eV": {"-0.2": 3.88, "-0.1": 4.31, "+0.1": 5.38, "+0.2": 5.82}, "conductivity_over_the_bulk's_if_all_states_had_one_lifetime": 0.544}}, "density_of_states_at_the_chemical_potential_per_eV_and_atom_of_the_conductor": 0.589, "the_bulk's_density_of_states": 0.276, "work_function_eV": 4.22, "excess_energy_eV_per_atom": 0.45, "excess_energy_per_nominal_surface_J_m2": 1.64}}, "agreement_on_the_conductance_per_area": {"[010]": {"range_across_methods_as_percent_of_their_mean": 3, "it_is": "above the bulk's in every method"}, "[100]": {"range_across_methods_as_percent_of_their_mean": 8, "it_is": "within 3% of the bulk's in at least one method"}}, "inside_the_film": {"about": "In r²SCAN. The shares of the conductance along [010] weigh each state by its projections on the atoms' spheres, which favour d orbitals.", "layers": 8, "spacings_of_the_top_layers_in_the_bulk_and_here_A": [[0.588, 0.398], [0.681, 0.636], [0.588, 0.393]], "percent_of_the_conductance_by_layer_from_the_top": [["Si", 8.7], ["Ni", 19.5], ["Ni", 18.2], ["Si", 3.6], ["Si", 3.6], ["Ni", 18.2], ["Ni", 19.5], ["Si", 8.7]]}, "structure_in_r²SCAN": {"repeat_A": [[3.3378, 0.0, 0.0], [0.0, 5.1166, 0.0]], "currents'_directions": {"[010]": [1.0, 0.0, 0.0], "[100]": [0.0, -1.0, 0.0]}, "atoms_A": [["Si", 4.172, -0.916, 7.791], ["Ni", 2.503, -2.394, 8.188], ["Ni", 2.503, 0.078, 8.824], ["Si", 4.172, -3.503, 9.217], ["Si", 2.503, -1.614, 10.383], ["Ni", 4.172, -0.078, 10.776], ["Ni", 4.172, -2.722, 11.412], ["Si", 2.503, -4.2, 11.809]]}, "run_times": ["r²SCAN relaxation of a bulk crystal, in VASP, 2 runs (8 atoms): 88 to 351 s each on 16 vCPUs (AMD EPYC).", "r²SCAN bands of a bulk crystal, in VASP (8 atoms): 718 s on 32 vCPUs (AMD EPYC).", "PBEsol relaxation of a bulk crystal, in VASP, which ended unfinished (8 atoms): 273 s on 16 vCPUs (AMD EPYC).", "PBEsol relaxation of a bulk crystal, in VASP (8 atoms): 122 s on 16 vCPUs (AMD EPYC).", "PBEsol bands of a bulk crystal, in VASP (8 atoms): 364 s on 32 vCPUs (AMD EPYC).", "RPBE relaxation of a bulk crystal, in VASP, which ended unfinished (8 atoms): 314 s on 16 vCPUs (AMD EPYC).", "RPBE relaxation of a bulk crystal, in VASP (8 atoms): 87 s on 16 vCPUs (AMD EPYC).", "RPBE bands of a bulk crystal, in VASP (8 atoms): 421 s on 32 vCPUs (AMD EPYC).", "PBEsol relaxation of a film, in VASP, 2 runs (8 atoms): 155 to 355 s each on 16 vCPUs (AMD EPYC, Intel Xeon).", "r²SCAN relaxation of a film, in VASP (8 atoms): 294 s on 16 vCPUs (AMD EPYC).", "r²SCAN single point of a film, in VASP, 4 runs (8 atoms): 258 to 612 s each on 16 vCPUs (AMD EPYC, Intel Xeon).", "r²SCAN bands of a film, in VASP (8 atoms): 4,535 s on 16 vCPUs (AMD EPYC).", "r²SCAN single point of a bulk crystal, in VASP (8 atoms): 356 s on 16 vCPUs (Intel Xeon).", "PBEsol bands of a film, in VASP (8 atoms): 1,570 s on 16 vCPUs (AMD EPYC).", "PBEsol single point of a bulk crystal, in VASP (8 atoms): 287 s on 16 vCPUs (Intel Xeon).", "RPBE bands of a film, in VASP (8 atoms): 1,212 s on 16 vCPUs (AMD EPYC).", "RPBE single point of a bulk crystal, in VASP (8 atoms): 151 s on 16 vCPUs (AMD EPYC)."]}